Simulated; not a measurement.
{"formula": "Cs2NaBiBr6", "space_group": "P2_1/c", "property": "refractive index and optical absorption", "method": {"name": "r²SCAN+rVV10 by independent particles, moved to HSE06's gap, without excitons, local fields, phonons or spin–orbit coupling", "program": "dft", "known_error": "In our tests on 54 crystals with direct gaps over 1.2 eV, it missed the refractive index measured below the gap by 3% on average, while Abbe numbers were about a quarter too high, and absorption near the edge was often only half the measured."}, "notes": ["The onsets share the error of HSE06's gap. In our tests on 56 compounds of Tl, Pb or Bi, HSE06 without spin–orbit coupling missed the measured gap by 0.5 eV on average, and was usually too wide.", "Coordinates of k are in the reciprocal axes of the conventional cell.", "The remaining notes are on the crystal's structure and ground state.", "Without spin–orbit coupling, the gap in r²SCAN+rVV10 of a compound of Pb, Bi or Po can be far wider than the real one, as it is in PbTe and Bi₂Te₃.", "With spin–orbit coupling a gap in r²SCAN+rVV10 is usually too narrow, so it needn't be nearer the real one than the gap without."], "caution": "Some of these results are doubtful; see the notes after them.", "values": {"refractive_index_at_long_wavelengths": 1.92, "electronic_permittivity": 3.7, "refractive_index_at_589_nm": 2.0, "birefringence_at_long_wavelengths": 0.005, "birefringence_at_589_nm": 0.006, "abbe_number": 17, "onset_of_direct_absorption_at_1_per_μm_eV": 4.15, "onset_above_band_gap_eV": 0.19, "onset_of_direct_absorption_at_10_per_μm_eV": 4.26, "direct_absorption_at_589_nm_per_μm": 0, "efficiency_of_an_ideal_solar_cell_0.5_μm_thick_by_direct_absorption_percent": 0.0}, "structure": {"cell": {"a": 7.967, "b": 7.98, "c": 13.89, "beta": 124.82}, "sites": [["Cs", "4e", 0.2422, 0.0325, 0.7496], ["Na", "2a", 0, 0, 0], ["Bi", "2d", 0.5, 0, 0.5], ["Br", "4e", 0.1927, 0.2136, 0.4768], ["Br", "4e", 0.2678, 0.7148, 0.4805], ["Br", "4e", 0.2935, -0.004, 0.2517]], "relaxed_in": "r²SCAN+rVV10", "starting_structure": "a calculated one from the Alexandria database"}, "ground_state": {"method": "r²SCAN+rVV10", "program": "dft", "energy_above_hull_meV_per_atom": 5, "magnetic_order": "none"}, "notes_on_the_results": {"notes": ["Every transition is moved up by 0.42 eV, which makes the least direct gap 4.15 eV, as in HSE06. The band gap in HSE06 is 3.96 eV, and without phonons nothing is absorbed between the two.", "The transition across r²SCAN+rVV10's least direct gap, at the zone-boundary point k = (0.5, 0, 0), is allowed: its Kane energy 2|p|²/m is 1.68 eV, as a mean over polarisations. Several states lie at each end, and the Kane energy is summed over those at one end.", "Up to 11 eV, the mean ε₂, smoothed by 0.1 eV, has peaks of 6.2 at 4.9 eV, 5.5 at 5.7 eV and 4.2 at 8.2 eV.", "Spin–orbit coupling, which is left out, narrows the least direct gap by 1.01 eV, and may move the onsets by as much. A solar cell's efficiency could be far from this one."]}, "run_times": {"this_property": ["HSE06 single point with band energies (20 atoms, 8 k-points, bands at 6 k-points): 40 s on 32 vCPUs (Intel Xeon).", "r²SCAN+rVV10 single point with independent-particle optics (20 atoms, 24 k-points, 12-point k-mesh for the optics, 207 bands, k·p interpolation between the k-points): 62 s on 16 vCPUs (Intel Xeon).", "r²SCAN+rVV10 single point with independent-particle optics (20 atoms, 24 k-points, 1 k-point for the optics, 57 empty bands): 35 s on 16 vCPUs (Intel Xeon).", "Together these used 47 vCPU-minutes."]}}